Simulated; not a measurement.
{"formula": "Ca8PN4", "space_group": "F-43m", "property": "orbital make-up of the electronic states", "method": {"name": "r²SCAN, with Löwdin's projections of the states", "program": "our DFT code", "known_error": "In our tests on 61 crystals, our DFT code and VASP agreed within 0.05 eV on a centre and 1 point on a share nine times in ten, but another choice of orbitals often changes a share by 10 to 60% of itself, and typically moves a centre by 0.1 eV, or by 0.3 for an early metal's d and 0.7 for a metal's p."}, "notes": ["Our DFT code projects the states on free atoms' orbitals, made orthogonal by Löwdin's method, and our own script averages over energy, so counts and shares are approximate.", "A shell's centre is the mean energy of the middle 80% of its filled states, over all its element's atoms, and its marks are the means around their 10% and 90% points. Its count includes its share of the bonds, so a formally empty shell has one too.", "What a shell has below the lowest energy that is counted, as in the 2s bands of N, O and F, is left out, so its count can be short.", "Energies are from the valence-band top, and states are counted down to −12 eV. A shell may have gaps between its marks, so its centre is a mean and needn't be a level. Weight in a distant band can pull a mark far out, and the centre too.", "The shares of the highest filled and the lowest empty state are means over any states that are degenerate with them. Those within 0.3 eV can differ, since a flatter band nearby can outweigh that state.", "The empty d shell of Ca is projected on for the shares, and not for the counts.", "The d shell of Ca is wide enough to take in part of the neighbours' states, so its weight in the filled states can be too high.", "The remaining notes are on the crystal's structure and ground state.", "r²SCAN can choose the wrong magnetic order, or give one to a crystal that really has none."], "caution": "Some of these results are doubtful; see the notes after them.", "values": {"filled_shells": {"P 3p": {"electrons_per_atom": 4.9, "centre_eV": -1.15, "lower_mark_eV": -2.0, "upper_mark_eV": -0.7}, "N 2p": {"electrons_per_atom": 4.9, "centre_eV": -1.18, "lower_mark_eV": -2.0, "upper_mark_eV": -0.7}}, "shares_within_0.3_eV_of_the_valence_band_top_percent": {"Ca 3d": 31, "P 3p": 17, "N 2p": 15, "the rest": 38}, "shares_within_0.3_eV_of_the_conduction_band_bottom_percent": {"Ca 3d": 30, "N 2p": 10, "P 3p": 6, "the rest": 54}, "shares_of_the_highest_filled_state_percent": {"Ca 3d": 30, "N 2p": 17, "P 3p": 14, "the rest": 39}, "shares_of_the_lowest_empty_state_percent": {"Ca 3d": 24, "N 2p": 11, "P 3p": 4, "the rest": 61}}, "structure": {"cell": {"a": 10.54}, "sites": [["Ca", "16e", 0.1452, 0.1452, 0.1452], ["Ca", "16e", 0.6073, 0.6073, 0.6073], ["P", "4a", 0, 0, 0], ["N", "16e", 0.3771, 0.3771, 0.3771]], "relaxed_in": "r²SCAN", "starting_structure": "a calculated one from the Alexandria database"}, "ground_state": {"method": "r²SCAN", "program": "our DFT code", "energy_above_hull_meV_per_atom": 103, "magnetic_order": "antiferromagnetic"}, "notes_on_the_results": {"notes": ["The rest of the states lies in shells that aren't named, such as most elements' outer s, or in no orbital, as between the atoms. At the conduction-band bottom it is so large that the named shells are a poor description. Most metals' empty p shells aren't projected on, so their neighbours' counts and shares take in part of that weight.", "The remaining notes are on the crystal's structure and ground state.", "Each spin is spread over several atoms or lies between them. The spin density's absolute value adds up to 0.95 μB per formula unit, and the moments within atomic spheres, without their signs, to 0.10. The state that counts as parallel spins has a net moment of 1.00 μB per formula unit."]}, "run_times": {"this_property": ["Our DFT code, r²SCAN single point with density of states, 2 runs (26 atoms, 48 k-points, 384-point k-mesh for the density of states, spin-polarised): 3.2 to 4.4 min each on 16 vCPUs (Intel Xeon).", "Of these, the runs added for the analysis of the shells (methods run: r²SCAN) used 51 vCPU-minutes.", "Of these, the runs added for the analysis of the band edges (methods run: r²SCAN) used 71 vCPU-minutes.", "A calculation may also rest on runs that weren't added for it."]}}